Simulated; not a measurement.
{"formula": "MnPt15Zn4", "space_group": "P4/mmm", "property": "Bader charges", "method": {"name": "r²SCAN, with Bader's analysis of the density", "program": "our DFT code", "known_error": "In our tests on over 100 crystals, our DFT code's and VASP's mean charges of an element differed by 0.01 e in the median, and by about 0.3 e at most, in perchlorates, where our DFT code's match a calculation with all the electrons."}, "notes": ["Sites are numbered by element in the order of the structure's list, and are given only where an element's atoms differ by 0.05 e or more.", "A Bader charge is not an oxidation state: in a salt it's usually smaller, and in an alloy it also counts how the atoms share the space.", "Our own script averages the atoms' charges, and gives any maximum of the density on a bond between two like atoms of a non-metal or metalloid to those atoms.", "Electrons between the atoms, as in an electride, count as an atom's unless the density has a maximum there.", "The values leave out spin–orbit coupling.", "The remaining notes are on the crystal's structure and ground state.", "r²SCAN can give a metal moments that are too large, or that the real one lacks, and can choose the wrong order."], "caution": "The crystal's structure or ground state is in some doubt; see the notes after the results.", "structure": {"cell": {"a": 3.9, "c": 19.466}, "sites": [["Mn", "1a", 0, 0, 0], ["Pt", "1c", 0.5, 0.5, 0], ["Pt", "2e", 0, 0.5, 0.5], ["Pt", "2h", 0.5, 0.5, 0.2001], ["Pt", "2h", 0.5, 0.5, 0.4], ["Pt", "4i", 0, 0.5, 0.1003], ["Pt", "4i", 0, 0.5, 0.3002], ["Zn", "2g", 0, 0, 0.2011], ["Zn", "2g", 0, 0, 0.4002]], "relaxed_in": "r²SCAN", "starting_structure": "a calculated one from the Alexandria database"}, "values": {"mean_charges_e": {"Mn": 1.13, "Pt": -0.29, "Zn": 0.81}, "charges_of_unlike_sites_e": {"Pt1": -0.36, "Pt2": -0.27, "Pt3": -0.27, "Pt4": -0.27, "Pt5": -0.32, "Pt6": -0.27}, "mean_basin_volumes_Å3": {"Mn": 9.5, "Pt": 16.5, "Zn": 9.7}}, "ground_state": {"method": "r²SCAN", "program": "our DFT code", "energy_above_hull_meV_per_atom": 0, "magnetic_order": "ferromagnetic", "kind_of_order_is_decided_in_this_method": false}, "notes_on_the_results": {"notes": ["The remaining notes are on the crystal's structure and ground state.", "The magnetic order is undecided, since the lowest states are too close to rank with confidence."]}, "run_times": {"this_property": ["Our DFT code, r²SCAN single point with Bader charges (20 atoms, 784 k-points, spin-polarised): 2.5 min on 16 vCPUs (AMD EPYC)."]}}